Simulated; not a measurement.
{"formula": "Rb4CdBr6", "space_group": "R-3c", "property": "infrared spectrum", "method": {"name": "r²SCAN+rVV10, from the harmonic vibrations at Γ and the Born charges, with the response to a field in r²SCAN", "program": "dft", "known_error": "In our tests of r²SCAN on 200 measured infrared and Raman lines of 41 crystals, half of the frequencies were within 1.6% and nine in ten within 7%, soft ones worst, but no intensity was compared with a measurement."}, "notes": ["By symmetry, the optical modes are 4A1g + 10Eg, seen in Raman spectra alone; 6A2u + 11Eu, seen in infrared spectra alone; and 5A1u + 6A2g, seen in neither.", "Only a few kinds of bond are examined in naming a mode's motion, so it may also stretch others.", "The lines are at their harmonic, transverse frequencies. Stability away from Γ wasn't calculated. Intensities are areas, averaged over directions and for a mole of the formula as it's written. A relative one has the largest as 100, and is null where symmetry forbids the line. Brackets give the direction of the field that is absorbed. Only the main shares of the kinetic energy are given.", "The remaining notes are on the crystal's structure and ground state.", "The gap of a halide in r²SCAN+rVV10 is typically 25 to 35% too narrow, by our tests."], "values": {"infrared_active_lines": 17, "strongest_line_cm-1": 112, "its_intensity_km_per_mol": 213, "total_intensity_km_per_mol": 668, "highest_polar_longitudinal_frequency_cm-1": 151, "lines": [{"frequency_cm-1": 23, "symmetry": "Eg", "relative_intensity": null, "raman_active": true, "kinetic_energy": "Rb 56%, Br 44%"}, {"frequency_cm-1": 46, "symmetry": "A1g", "relative_intensity": null, "raman_active": true, "kinetic_energy": "Rb 68%, Br 32%"}, {"frequency_cm-1": 48, "symmetry": "Eu (⊥ c)", "relative_intensity": 1, "raman_active": false, "kinetic_energy": "Br 55%, Rb 23%, Cd 22%"}, {"frequency_cm-1": 49, "symmetry": "A1u", "relative_intensity": null, "raman_active": false, "kinetic_energy": "Br 42%, Cd 30%, Rb 27%", "motion": "shifts CdBr₆ groups"}, {"frequency_cm-1": 51, "symmetry": "Eu (⊥ c)", "relative_intensity": 0, "raman_active": false, "kinetic_energy": "Rb 45%, Br 38%, Cd 17%"}, {"frequency_cm-1": 53, "symmetry": "A2g", "relative_intensity": null, "raman_active": false, "kinetic_energy": "Br 73%, Rb 27%", "motion": "turns CdBr₆ groups"}, {"frequency_cm-1": 53, "symmetry": "A2u (∥ c)", "relative_intensity": 0, "raman_active": false, "kinetic_energy": "Br 55%, Rb 41%", "motion": "bends CdBr₆ groups"}, {"frequency_cm-1": 56, "symmetry": "A2g", "relative_intensity": null, "raman_active": false, "kinetic_energy": "Rb 62%, Br 38%"}, {"frequency_cm-1": 57, "symmetry": "Eg", "relative_intensity": null, "raman_active": true, "kinetic_energy": "Rb 77%, Br 23%"}, {"frequency_cm-1": 58, "symmetry": "Eu (⊥ c)", "relative_intensity": 1, "raman_active": false, "kinetic_energy": "Rb 89%"}, {"frequency_cm-1": 60, "symmetry": "A1u", "relative_intensity": null, "raman_active": false, "kinetic_energy": "Br 56%, Rb 39%"}, {"frequency_cm-1": 64, "symmetry": "Eu (⊥ c)", "relative_intensity": 12, "raman_active": false, "kinetic_energy": "Rb 57%, Br 28%, Cd 16%"}, {"frequency_cm-1": 65, "symmetry": "Eg", "relative_intensity": null, "raman_active": true, "kinetic_energy": "Rb 73%, Br 27%"}, {"frequency_cm-1": 70, "symmetry": "Eg", "relative_intensity": null, "raman_active": true, "kinetic_energy": "Rb 51%, Br 49%"}, {"frequency_cm-1": 71, "symmetry": "A2u (∥ c)", "relative_intensity": 5, "raman_active": false, "kinetic_energy": "Rb 45%, Br 32%, Cd 23%"}, {"frequency_cm-1": 71, "symmetry": "A2g", "relative_intensity": null, "raman_active": false, "kinetic_energy": "Rb 63%, Br 37%"}, {"frequency_cm-1": 72, "symmetry": "A1g", "relative_intensity": null, "raman_active": true, "kinetic_energy": "Br 70%, Rb 30%", "motion": "turns CdBr₆ groups"}, {"frequency_cm-1": 75, "symmetry": "Eg", "relative_intensity": null, "raman_active": true, "kinetic_energy": "Br 71%, Rb 29%"}, {"frequency_cm-1": 80, "symmetry": "Eu (⊥ c)", "relative_intensity": 8, "raman_active": false, "kinetic_energy": "Br 63%, Rb 26%", "motion": "bends CdBr₆ groups"}, {"frequency_cm-1": 83, "symmetry": "A1u", "relative_intensity": null, "raman_active": false, "kinetic_energy": "Br 66%, Rb 32%", "motion": "bends CdBr₆ groups"}, {"frequency_cm-1": 85, "symmetry": "A2u (∥ c)", "relative_intensity": 0, "raman_active": false, "kinetic_energy": "Br 47%, Rb 47%"}, {"frequency_cm-1": 87, "symmetry": "A2u (∥ c)", "relative_intensity": 3, "raman_active": false, "kinetic_energy": "Rb 68%, Br 29%"}, {"frequency_cm-1": 87, "symmetry": "Eg", "relative_intensity": null, "raman_active": true, "kinetic_energy": "Br 76%, Rb 24%"}, {"frequency_cm-1": 88, "symmetry": "Eu (⊥ c)", "relative_intensity": 2, "raman_active": false, "kinetic_energy": "Br 48%, Rb 46%"}, {"frequency_cm-1": 90, "symmetry": "Eg", "relative_intensity": null, "raman_active": true, "kinetic_energy": "Br 87%"}, {"frequency_cm-1": 91, "symmetry": "Eu (⊥ c)", "relative_intensity": 77, "raman_active": false, "kinetic_energy": "Br 52%, Rb 33%"}, {"frequency_cm-1": 93, "symmetry": "Eg", "relative_intensity": null, "raman_active": true, "kinetic_energy": "Br 79%, Rb 21%"}, {"frequency_cm-1": 97, "symmetry": "Eu (⊥ c)", "relative_intensity": 5, "raman_active": false, "kinetic_energy": "Br 90%", "motion": "bends CdBr₆ groups"}, {"frequency_cm-1": 98, "symmetry": "A2g", "relative_intensity": null, "raman_active": false, "kinetic_energy": "Rb 87%"}, {"frequency_cm-1": 103, "symmetry": "Eg", "relative_intensity": null, "raman_active": true, "kinetic_energy": "Br 74%, Rb 26%"}, {"frequency_cm-1": 105, "symmetry": "A1g", "relative_intensity": null, "raman_active": true, "kinetic_energy": "Br 98%", "motion": "bends CdBr₆ groups"}, {"frequency_cm-1": 106, "symmetry": "A1u", "relative_intensity": null, "raman_active": false, "kinetic_energy": "Br 73%, Cd 26%", "motion": "bends CdBr₆ groups"}, {"frequency_cm-1": 108, "symmetry": "Eu (⊥ c)", "relative_intensity": 39, "raman_active": false, "kinetic_energy": "Br 61%, Rb 37%", "motion": "bends CdBr₆ groups"}, {"frequency_cm-1": 112, "symmetry": "A2u (∥ c)", "relative_intensity": 100, "raman_active": false, "kinetic_energy": "Br 41%, Rb 30%, Cd 29%"}, {"frequency_cm-1": 113, "symmetry": "Eg", "relative_intensity": null, "raman_active": true, "kinetic_energy": "Br 70%, Rb 30%"}, {"frequency_cm-1": 123, "symmetry": "Eu (⊥ c)", "relative_intensity": 35, "raman_active": false, "kinetic_energy": "Br 54%, Cd 45%", "motion": "stretches Cd–Br antisymmetrically"}, {"frequency_cm-1": 127, "symmetry": "A2g", "relative_intensity": null, "raman_active": false, "kinetic_energy": "Rb 59%, Br 41%"}, {"frequency_cm-1": 133, "symmetry": "A1u", "relative_intensity": null, "raman_active": false, "kinetic_energy": "Br 63%, Cd 37%", "motion": "stretches Cd–Br antisymmetrically"}, {"frequency_cm-1": 134, "symmetry": "Eu (⊥ c)", "relative_intensity": 24, "raman_active": false, "kinetic_energy": "Br 52%, Cd 41%", "motion": "stretches Cd–Br antisymmetrically"}, {"frequency_cm-1": 135, "symmetry": "A2u (∥ c)", "relative_intensity": 0, "raman_active": false, "kinetic_energy": "Br 44%, Rb 33%, Cd 23%"}, {"frequency_cm-1": 135, "symmetry": "A2g", "relative_intensity": null, "raman_active": false, "kinetic_energy": "Br 99%", "motion": "stretches Cd–Br symmetrically"}, {"frequency_cm-1": 138, "symmetry": "A1g", "relative_intensity": null, "raman_active": true, "kinetic_energy": "Br 100%", "motion": "stretches Cd–Br symmetrically"}]}, "structure": {"cell": {"a": 12.919, "c": 16.189}, "sites": [["Rb", "6a", 0, 0, 0.25], ["Rb", "18e", 0.3773, 0, 0.25], ["Cd", "6b", 0, 0, 0], ["Br", "36f", 0.0304, 0.1908, 0.4]], "relaxed_in": "r²SCAN+rVV10", "starting_structure": "a measured one from the Crystallography Open Database"}, "ground_state": {"method": "r²SCAN+rVV10", "program": "dft", "energy_above_hull_meV_per_atom": 0, "magnetic_order": "none"}, "notes_on_the_results": {"notes": ["The Born charges, as means over directions and each element's atoms, are 1.19 for Rb, 2.35 for Cd and −1.19 for Br. A line's dipole needn't follow from the mean Born charges, since their principal values run from 0.94 to 1.54 for Rb and from −1.56 to −0.98 for Br."]}, "run_times": {"this_property": ["r²SCAN+rVV10 finite-difference Γ-point phonons with their ground state (22 atoms, 3×3×3 k-mesh): 77 s on 16 vCPUs (AMD EPYC).", "r²SCAN DFPT permittivity and Born charges with their ground state (22 atoms, 3×3×3 k-mesh, further k-points of its own for the field's response): 22 s on 16 vCPUs (AMD EPYC).", "Together these used 26 vCPU-minutes."]}}